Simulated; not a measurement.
{"formula": "Sn4S5", "space_group": "I4/m", "property": "relaxed structure and formation energy", "method": {"name": "r²SCAN+rVV10", "program": "dft", "known_error": "On compounds with a large volume per atom in our tests, it missed measured formation enthalpies by 0.06 eV per atom and volumes by 1.7% on average. Its competing phases and elements may have used any of our builds. Put on one zero, their energies agreed within 0.13 meV per atom in nine of ten, but about one magnetic run in fifty ended in another state."}, "notes": ["A learned potential took the relaxation's first steps, and DFT finished it. No distortion of lower symmetry was looked for, except any that an order of spins or orbitals brings, so the crystal may be unstable against one.", "The values with spin–orbit coupling rest on a further run, with no atom moved. All the others leave it out.", "The hull is built from a list of measured and predicted phases of these elements, in the same method. Most of those were relaxed by a learned potential and then loosely by DFT, which in a few left the potential's cell as it was.", "The states at the Fermi level are averaged over about 0.1 eV.", "A label such as S1 counts that element's sites, in the structure's order.", "The formation energy is relative to grey Sn and orthorhombic S₈.", "Our list of phases has no other structure of this formula, so none was compared."], "values": {"formation_energy_eV_per_atom": -0.417, "energy_above_hull_meV_per_atom": 105, "cohesive_energy_eV_per_atom": 3.67, "band_gap_eV": 0.0, "states_at_fermi_level_per_eV_per_atom": 0.37, "unenhanced_sommerfeld_coefficient_mJ_per_K2_per_mol_of_atoms": 0.87, "density_g_per_cm3": 4.87, "volume_Å3_per_atom": 24.04, "magnetic_order": "none", "formation_energy_with_spin_orbit_eV_per_atom": -0.407, "band_gap_with_spin_orbit_eV": 0.0, "states_at_fermi_level_with_spin_orbit_per_eV_per_atom": 0.37, "dimensions_of_bonding": 3, "is_polar": false, "nearest_neighbours_Å": {"Sn–S": 2.69}, "neighbours": {"Sn": "6 S at 2.69 to 2.85 Å [SnS₆ octahedron, angles 87 to 93°]", "S1": "4 Sn at 2.71 Å", "S2": "5 Sn at 2.69 to 2.85 Å"}, "shortest_distances_of_other_pairs_Å": {"Sn–Sn": 3.84}, "lowest_mixture_of_other_formulas": [{"formula": "Sn2S3", "space_group": "Pnma", "share_of_atoms": 0.556, "formation_energy_eV_per_atom": -0.523, "structure_is_from": "the Materials Project"}, {"formula": "SnS", "space_group": "Pnma", "share_of_atoms": 0.444, "formation_energy_eV_per_atom": -0.522, "structure_is_from": "the Materials Project"}], "energy_above_that_mixture_meV_per_atom": 105}, "structure": {"cell": {"a": 8.82, "c": 5.563}, "sites": [["Sn", "8h", 0.0942, 0.2928, 0], ["S", "2a", 0, 0, 0], ["S", "8h", 0.191, 0.5992, 0]], "relaxed_in": "r²SCAN+rVV10", "before_relaxation": {"source": "a calculated one from the Alexandria database", "space_group": "I4/m", "cell": {"a": 8.939, "c": 5.648}, "sites": [["Sn", "8h", 0.0941, 0.2926, 0], ["S", "2a", 0, 0, 0], ["S", "8h", 0.1876, 0.5994, 0]]}}, "notes_on_the_results": {"notes": ["Through its 6 S, Sn shares edges with 9 Sn, and corners with 5 Sn (Sn–S–Sn 174 to 180°).", "No moments survive from a start with parallel spins."]}, "run_times": {"relaxation_and_ground_state": ["The learned potential PET-MAD, first guess at the structure, which DFT may not use (9 atoms): 10 s on 4 vCPUs (Intel Xeon).", "r²SCAN+rVV10 single point, 3 runs (9 atoms): from 7 s (160 k-points, light settings) to 10 s (160 k-points, spin-polarised, light settings) on 4 vCPUs (AMD EPYC), summing to 27 s.", "r²SCAN+rVV10 single point (9 atoms, 384 k-points): 5 s on 16 vCPUs (AMD EPYC).", "r²SCAN+rVV10 relaxation, 2 runs (9 atoms): 9 s (384 k-points, 5 steps) and 10 s (180 k-points, 7 steps) on 16 vCPUs (AMD EPYC).", "r²SCAN+rVV10 single point with band energies (9 atoms, 256 k-points, bands at 191 k-points): 8 s on 16 vCPUs (AMD EPYC).", "r²SCAN+rVV10 single point with density of states (9 atoms, 6×6×6 k-mesh, 12×12×12 k-mesh for the density of states): 7 s on 16 vCPUs (AMD EPYC).", "r²SCAN+rVV10+SOC single point with density of states (9 atoms, 6×6×6 k-mesh, 12×12×12 k-mesh for the density of states): 26 s on 16 vCPUs (AMD EPYC).", "Together these used 20 vCPU-minutes."]}}